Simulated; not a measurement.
{"step": "CH3CH2C* → CH3CHC* + H*", "face": "TiSi(210)", "about": "Part of a network of reactions for the thermal atomic layer deposition of TiSi on itself. The slab was cut from the crystal at rev-vdW-DF2's lattice (a = 6.520, b = 3.632, c = 4.994 Å), and is 8.2 Å thick, with its lowest 56% of atoms held and Si outermost. In rev-vdW-DF2 it had the lowest surface energy of 38 endings of 9 low-index faces that aren't polar, each in its smallest cell, at chemical potentials midway between those of the film's equilibria with its two neighbouring solids. In rev-vdW-DF2's tests of this slab with Cl, CO and an adatom, a finer k-mesh than the energies' moved an energy of adsorption by up to 0.005 eV (0.3%), a wider cell (where the site was the same) by 0.006 eV (0.4%), and more held layers by 0.03 eV (1.6%), where the percentages are of those energies' mean size.", "method": "Plane-wave PAW DFT in our DFT code. rev-vdW-DF2 made the structures and vibrations, from starts that learned potentials proposed, and r²SCAN+rVV10, optB88-vdW and RPBE are single points on those structures. optB88-vdW is close kin to rev-vdW-DF2, so their agreement shows little, and RPBE has no dispersion, so it binds large fragments too weakly. A star marks what is adsorbed. Each fragment is alone in its cell on a clean face, where a film that grows is crowded and rough. Energies are electronic, with no zero-point energy unless they say so. The slab is Ti32Si32, with its lowest 36 atoms held, in a cell of 0.97 nm² by 25 Å, with a dipole correction. Its k-mesh is 2×2 shifted for structures and 3×3 shifted for energies, which are extrapolated from a Gaussian smearing of 0.2 eV. Each energy had a search for lower electronic states. rev-vdW-DF2's also tested for a magnet, and the other methods have spin only where it found one. Wavenumbers are with the slab held still, so by the reduced mass the stretch of a bond to one of its atoms is too low, by up to about half where that atom is much the lighter. Reactants and products are each at their lowest found, and apart, from runs that aren't among those timed here. Atoms count as bonded within 1.22 times the sum of their covalent radii plus 0.1 Å, and hollows of different stacking aren't told apart.", "search": "The learned potential PET-MAD began 18 scans and 40 guesses with the bonds half made, and refined the lowest, which it also tried at 24 other places. Another learned potential climbed from 32 copies of the lowest tops. DFT tried 4 of the lowest paths, and a lower one may exist. Moves between sites and conformers are taken to be faster than the step. One calculator jumped between all these structures, which is the likely cause of any warning on its trajectory's energy.", "known_errors": ["Against 15 barriers of small molecules on Ru, Rh, Ir and NiAl, derived from measurements (three are those of functionals that match molecular beams, one of them RPBE), the mean absolute error was 0.41 eV (46% of the mean size) in rev-vdW-DF2, 0.50 (55%) in r²SCAN+rVV10, 0.35 (39%) in optB88-vdW and 0.16 (18%) in RPBE. On average rev-vdW-DF2 put the 7 from the gas 0.56 eV (77%) too low, the 5 splittings on the surface 0.29 eV (31%) too low and the 3 recombinations 0.28 eV (22%) too high. In rev-vdW-DF2, 29 differences between them of over 0.2 eV (0.87 on average) were 58% off, and 86% had the right sign. So rev-vdW-DF2 missed our pass mark (0.2 eV and 25%, with differences under 50% off and 85% right in sign). RPBE met it. Trends between faces are barely tested. No measured case had a halogen, a precursor or a large ligand, or was on Mo or a silicide.", "A random 162 steps were searched again on PET-MAD alone, about three times as hard and from another seed. In rev-vdW-DF2 its top was over 0.1 eV lower (about 14% of a typical barrier) in 24, and that much higher in 11. Only 10 of the lower ones were converged saddles that lead to the products, and those were at most 0.5 eV lower.", "As a test of the program alone, VASP made r²SCAN+rVV10 single points on the same structures for 1099 steps of smaller fragments without spin. Its barriers differed from our DFT code's by a mean 0.004 eV (0.6% of their mean size), and by at most 0.03."], "outcome": "The top is a saddle that was converged on DFT's forces, with a negative curvature along its mode. DFT relaxations from its two sides gave the structures before and after it. Those could stop at 0.05 eV/Å, so either may be a shelf and no true minimum.", "top_above_the_reactants_eV": {"rev-vdW-DF2": 0.56, "r²SCAN+rVV10": 0.63, "optB88-vdW": 0.59, "RPBE": 0.62, "range": "0.07 eV, 12% of their mean size (0.07 eV without RPBE)"}, "reaction_energy_eV": {"rev-vdW-DF2": 0.25, "r²SCAN+rVV10": 0.31, "optB88-vdW": 0.25, "RPBE": 0.34, "range": "0.09 eV, 31% of their mean size (0.06 eV without RPBE)", "signs": "agree"}, "rates": {"about": "By transition-state theory, at kT/h over the highest in free energy of the top and the two sides, with no tunnelling, diffusion or count of equivalent paths. Where two fragments meet, a constant is per site, and is to be multiplied by both coverages. The adsorbate's atoms vibrate harmonically on a rigid slab, with imaginary modes and those under 50 cm⁻¹ raised to that, which understates the entropy of what is loosely bound.", "°C": [200, 300, 400], "forward": {"rev-vdW-DF2_zero_point_change_to_the_top_eV": -0.15, "rev-vdW-DF2_prefactor_over_the_top_at_300_°C_per_s": "8.4e+12", "log10_rate_constant_per_s": {"rev-vdW-DF2": [8.5, 9.3, 9.9], "r²SCAN+rVV10": [7.8, 8.8, 9.4], "optB88-vdW": [8.2, 9.1, 9.7], "RPBE": [7.8, 8.8, 9.5], "range": [0.7, 0.5, 0.5], "range_without_RPBE": [0.7, 0.5, 0.5]}}, "backward": {"rev-vdW-DF2_zero_point_change_to_the_top_eV": -0.02, "rev-vdW-DF2_prefactor_over_the_top_at_300_°C_per_s": "6.4e+12", "log10_rate_constant_per_s": {"rev-vdW-DF2": [9.6, 10.2, 10.6], "r²SCAN+rVV10": [9.6, 10.2, 10.6], "optB88-vdW": [9.4, 10.0, 10.5], "RPBE": [10.0, 10.5, 10.9], "range": [0.6, 0.5, 0.4], "range_without_RPBE": [0.2, 0.2, 0.1]}}}, "in_rev-vdW-DF2": {"apart": {"CH3CH2C*": "C to 1 Si and 2 Ti; C to 1 Ti; H to 1 Ti", "CH3CHC*": "C to 1 Si and 2 Ti; C to 1 Ti", "H*": "H to 1 Si and 2 Ti"}, "along_the_path": {"before": {"eV_against_the_top_on_the_structures_mesh": -0.56, "parting_C2–H4_Å": 1.17, "bonded": "C to 1 Si and 2 Ti; C to 1 Ti; H to 1 Ti"}, "top": {"eV_against_the_top_on_the_structures_mesh": 0.0, "parting_C2–H4_Å": 1.82, "bonded": "C to 1 Si and 2 Ti; C to 1 Ti; H to 1 Ti"}, "after": {"eV_against_the_top_on_the_structures_mesh": -0.1, "parting_C2–H4_Å": 2.41, "bonded": "C to 1 Si and 2 Ti; C to 1 Ti; H to 1 Si and 1 Ti"}}, "at_the_top": {"bonds_to_the_slab_Å": {"C1–Si(s)": [1.91], "C1–Ti(s)": [2.11, 2.13], "C2–Ti(s)": [2.36], "H4–Ti(s)": [1.8]}, "own_bonds_Å": {"C1–C2": 1.42, "C2–H3": 1.1, "C2–C5": 1.51, "C5–H6": 1.1, "C5–H7": 1.1, "C5–H8": 1.1}, "bader_charge_e": -1.58, "bader_charges_e": {"C1": -1.27, "C2": -0.1, "H3": 0.03, "H4": -0.28, "C5": 0.04, "H6": -0.0, "H7": 0.0, "H8": 0.01}, "work_function_eV": {"clean": 4.59, "with_it": 4.33}, "d_band_centre_of_the_bonded_atoms_when_clean_eV": 1.05, "largest_move_of_a_slab_atom_Å": 0.15, "wavenumbers_cm-1": "770i 98 117 175 246 296 405 464 534 620 904 926 1020 1051 1211 1334 1355 1427 1432 1529 2923 2963 2983 3007", "structure_Å": "C1 0.00 0.00 0.81; C2 -0.67 -0.73 1.83; H3 -1.64 -0.31 2.14; H4 -1.52 -2.19 1.16; C5 0.05 -1.50 2.91; H6 0.91 -2.05 2.52; H7 -0.62 -2.22 3.41; H8 0.42 -0.80 3.68; Ti(s) -0.13 1.43 -0.74; Ti(s) -0.79 -1.59 -0.37; Si(s) 1.64 -0.59 0.03"}}, "run_times": ["a search for a fragment's poses with the learned potential PET-MAD (72 atoms): 375 s on 16 vCPUs (Intel Xeon).", "a search for a step's saddles with the learned potential PET-MAD (72 atoms): 619 s on 16 vCPUs (Intel Xeon).", "rev-vdW-DF2 search for a saddle and its ends in our DFT code, with the learned potential PET-MAD choosing the steps, 2 runs (72 atoms): 174 to 461 s each on 16 vCPUs (AMD EPYC, Intel Xeon).", "rev-vdW-DF2 relaxation of a slab in our DFT code (64 atoms): 52 s on 16 vCPUs (Intel Xeon).", "rev-vdW-DF2 single point on a slab in our DFT code, with a search for lower electronic states, 3 runs (64 to 72 atoms): 60 to 244 s each on 16 vCPUs (AMD EPYC, Intel Xeon).", "r²SCAN+rVV10 single point on a slab in our DFT code, with a search for lower electronic states, 2 runs (64 to 72 atoms): 319 to 346 s each on 16 vCPUs (Intel Xeon).", "optB88-vdW single point on a slab in our DFT code, with a search for lower electronic states, 2 runs (64 to 72 atoms): 72 to 78 s each on 16 vCPUs (AMD EPYC, Intel Xeon).", "RPBE single point on a slab in our DFT code, with a search for lower electronic states, 2 runs (64 to 72 atoms): 32 to 78 s each on 16 vCPUs (Intel Xeon).", "searches for saddles and their ends with a learned potential, and not DFT (72 atoms): 17 s on one shared H100.", "rev-vdW-DF2 force constants of an adsorbate by finite differences in our DFT code, 2 runs (72 atoms): 325 to 1,018 s each on 16 vCPUs (Intel Xeon)."]}